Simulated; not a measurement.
{"material": "amorphous In₅₇Ga₄₃ oxide", "family": "amorphous oxide semiconductors", "design": {"base": "In", "second": "Ga", "second_percent": 43, "third": null, "third_percent": 0, "fourth": null, "fourth_percent": 0}, "nominal_atomic_percent": {"Ga": 17.2, "In": 22.8, "O": 60.0}, "method": "One cell of this glass, which learned potentials quenched from the melt and DFT then relaxed. One cell's values scatter about the glass's. Springs kept the hot anions from pairing. So fast a quench leaves more disorder than a real glass has, and the composition may really crystallise or unmix. VASP then calculated the cells in r²SCAN+rVV10 at one k-point, without spin. A cell counts as relaxed if no force is over 0.15 eV/Å. A learned potential proposes how the ions follow a strain or a field, and directions in which it slides are pinned. That can leave one cell's modulus a fifth too high. The moduli are Voigt's averages, an upper bound. Neighbours are counted within 1.32 times the cation's usual distance to its three nearest anions, and their means are over the cations. The mean bond length averages each kind of bond's median. The formation energy is from the elements' crystals and molecules, whose runs had their own cutoff and k-meshes, with no correction. The electrons' responses are plain r²SCAN's. The spectrum is of independent electrons on a finer mesh, with the empty bands raised by HSE06's shift. Tauc's line is fitted where α is 30,000 to 200,000 per cm, and no gap is given where it ends well below the cells' lowest transitions. The index is at 633 nm, from ε∞ in a finite field, with that spectrum's dispersion.", "check_against_measurements": {"summary": "Against measurements on dense films and bulk glasses of oxides and oxynitrides, this method's mean error, and its root-mean-square error in a change, were: density 1% low and 5% (45 cases); Young's modulus 18% low and 21% (29 cases); index 1% high and 3% (34 cases); dielectric constant κ 3% low and 37% (76 cases); Tauc gap 13% low and 23% (31 cases, and 1 with no value). Over amorphous materials of all sorts, they were 1% high and 2% for 50 bond lengths, and 1% high and 13% for 53 coordination numbers. No formation energy or thermal conductivity was compared.", "properties": {"density": {"bar": "met", "least_change_taken_as_resolved": "12%"}, "Young's modulus": {"bar": "missed, with an error in a change of 21% (23% among films), against a bar of 11% and 64% for predicting no change", "least_change_taken_as_resolved": "26%"}, "refractive index": {"bar": "missed, with an error in a change of 4.1% among films, against a bar of 3.5% and 19% for predicting no change", "least_change_taken_as_resolved": "7%"}, "dielectric constant κ": {"bar": "missed, with an error in a change of 37% (45% among films), against a bar of 15% and 90% for predicting no change", "least_change_taken_as_resolved": "57%"}, "mean bond length": {"bar": "missed, with an error in a change of 2.7% among films, against a bar of 2% and 22% for predicting no change", "least_change_taken_as_resolved": "4%"}, "mean coordination number": {"bar": "missed, with an error in a change of 13% (15% among films), against a bar of 10% and 69% for predicting no change", "least_change_taken_as_resolved": "17%"}}}, "atoms_in_the_cell": {"Ga": 17, "In": 23, "O": 60}, "density_g_per_cm3": 6.389, "youngs_modulus_gpa": 122.347, "mean_coordination": 5.375, "mean_bond_length_angstrom": 2.07, "formation_energy_ev_per_atom": -1.898, "bulk_modulus_gpa": 116.094, "shear_modulus_gpa": 46.191, "failures": [], "structure_from_the_learned_potential": {"cubic_cell_side_angstrom": 10.787, "positions_angstrom": {"Ga": [[2.215, 0.837, 8.064], [8.2, 5.218, 3.64], [1.101, 0.416, 4.751], [1.949, 8.469, 4.912], [4.67, 1.408, 0.819], [1.309, 5.604, 8.594], [3.071, 6.068, 5.958], [8.17, 5.678, 9.763], [5.404, 0.455, 8.307], [9.554, 8.471, 4.69], [4.793, 6.032, 8.815], [0.857, 8.78, 1.842], [5.53, 4.396, 0.828], [7.697, 2.245, 7.015], [10.502, 8.068, 10.04], [6.808, 10.154, 2.412], [6.143, 5.977, 6.032]], "In": [[3.013, 3.102, 9.88], [10.057, 2.695, 8.783], [9.932, 2.453, 3.722], [5.122, 6.858, 3.079], [10.287, 10.203, 7.359], [1.251, 3.172, 6.096], [0.471, 0.846, 0.565], [2.541, 8.54, 8.25], [8.267, 2.734, 0.817], [8.319, 10.35, 10.537], [2.853, 6.252, 0.842], [6.464, 2.397, 3.63], [7.843, 10.714, 5.152], [4.901, 9.311, 5.779], [0.369, 5.951, 3.8], [8.621, 7.559, 1.905], [7.561, 8.306, 7.948], [0.097, 4.576, 0.955], [3.544, 9.695, 2.649], [9.254, 5.172, 6.547], [3.029, 3.465, 3.186], [4.51, 3.276, 6.476], [5.487, 8.523, 10.615]], "O": [[6.229, 0.371, 3.834], [2.912, 2.632, 7.704], [2.813, 4.285, 5.388], [7.201, 4.516, 0.13], [10.072, 0.5, 4.269], [7.923, 2.034, 5.203], [5.003, 10.477, 1.363], [3.923, 7.636, 9.453], [9.203, 6.922, 10.775], [1.425, 6.669, 5.366], [0.999, 1.083, 6.591], [5.932, 2.094, 7.505], [9.322, 6.596, 4.908], [10.401, 8.009, 3.001], [0.739, 7.345, 8.607], [9.218, 9.156, 8.994], [6.44, 6.866, 9.512], [3.231, 8.128, 6.293], [1.174, 7.508, 0.518], [10.296, 9.572, 0.558], [0.388, 9.283, 5.48], [6.141, 7.691, 6.603], [1.664, 5.013, 2.357], [8.094, 9.16, 3.615], [5.436, 4.965, 7.402], [3.14, 2.439, 1.234], [0.337, 4.326, 7.663], [10.394, 4.105, 4.971], [9.56, 4.205, 10.219], [4.643, 6.087, 4.94], [1.691, 4.856, 10.282], [6.319, 10.422, 6.713], [2.73, 10.275, 4.591], [4.678, 2.874, 4.419], [3.734, 10.498, 7.787], [9.082, 1.11, 7.604], [9.644, 5.507, 2.41], [5.889, 2.666, 1.483], [8.759, 9.18, 6.286], [9.376, 1.387, 10.3], [4.27, 7.741, 1.349], [8.605, 6.404, 8.076], [8.137, 3.422, 2.91], [4.353, 4.793, 10.201], [10.487, 2.566, 1.656], [7.208, 8.874, 1.048], [5.121, 8.816, 3.772], [7.378, 4.86, 5.279], [4.365, 5.077, 2.11], [1.47, 2.206, 4.11], [7.083, 6.336, 2.694], [2.228, 8.056, 3.101], [1.198, 10.076, 8.601], [2.984, 5.791, 7.814], [1.268, 1.825, 9.583], [4.508, 1.487, 9.789], [6.446, 9.977, 9.351], [1.729, 10.442, 1.751], [7.778, 0.702, 1.457], [8.442, 3.69, 7.791]]}}, "structure_relaxed_by_dft": {"cubic_cell_side_angstrom": 10.755, "positions_angstrom": {"Ga": [[2.207, 0.845, 8.051], [8.18, 5.197, 3.629], [1.099, 0.395, 4.742], [1.952, 8.434, 4.915], [4.637, 1.393, 0.813], [1.294, 5.592, 8.556], [3.063, 6.054, 5.944], [8.149, 5.655, 9.715], [5.389, 0.457, 8.28], [9.525, 8.439, 4.69], [4.786, 6.02, 8.79], [0.863, 8.752, 1.837], [5.525, 4.385, 0.833], [7.661, 2.254, 6.989], [10.477, 8.05, 10.004], [6.782, 10.103, 2.436], [6.137, 5.971, 6.017]], "In": [[2.997, 3.111, 9.842], [10.022, 2.689, 8.754], [9.893, 2.435, 3.702], [5.112, 6.826, 3.073], [10.26, 10.173, 7.356], [1.241, 3.159, 6.067], [0.479, 0.852, 0.571], [2.539, 8.528, 8.227], [8.236, 2.716, 0.815], [8.295, 10.315, 10.531], [2.857, 6.223, 0.823], [6.441, 2.391, 3.616], [7.837, 10.693, 5.151], [4.88, 9.328, 5.743], [0.384, 5.935, 3.786], [8.605, 7.531, 1.898], [7.528, 8.3, 7.928], [0.093, 4.574, 0.944], [3.547, 9.651, 2.64], [9.224, 5.157, 6.525], [3.013, 3.454, 3.171], [4.489, 3.284, 6.44], [5.469, 8.506, 10.591]], "O": [[6.188, 0.367, 3.857], [2.895, 2.639, 7.674], [2.787, 4.278, 5.343], [7.183, 4.482, 0.107], [10.033, 0.473, 4.231], [7.914, 2.044, 5.172], [4.992, 10.43, 1.347], [3.905, 7.622, 9.437], [9.19, 6.892, 10.74], [1.392, 6.647, 5.386], [0.983, 1.072, 6.579], [5.896, 2.104, 7.483], [9.277, 6.565, 4.887], [10.383, 7.989, 3.005], [0.732, 7.338, 8.554], [9.19, 9.139, 8.978], [6.425, 6.85, 9.492], [3.242, 8.092, 6.28], [1.184, 7.488, 0.502], [10.27, 9.553, 0.574], [0.402, 9.271, 5.479], [6.106, 7.69, 6.582], [1.666, 5.001, 2.342], [8.065, 9.12, 3.614], [5.433, 4.947, 7.387], [3.103, 2.424, 1.222], [0.325, 4.311, 7.623], [10.356, 4.091, 4.944], [9.549, 4.21, 10.163], [4.633, 6.049, 4.922], [1.679, 4.848, 10.244], [6.319, 10.396, 6.707], [2.759, 10.242, 4.588], [4.641, 2.815, 4.4], [3.718, 10.464, 7.737], [9.057, 1.116, 7.558], [9.625, 5.495, 2.396], [5.866, 2.645, 1.469], [8.739, 9.148, 6.28], [9.334, 1.38, 10.265], [4.256, 7.713, 1.349], [8.578, 6.406, 8.031], [8.11, 3.412, 2.884], [4.332, 4.796, 10.187], [10.46, 2.56, 1.641], [7.192, 8.84, 1.046], [5.132, 8.787, 3.747], [7.344, 4.819, 5.262], [4.356, 5.045, 2.124], [1.455, 2.183, 4.091], [7.059, 6.3, 2.66], [2.235, 8.008, 3.105], [1.195, 10.054, 8.618], [2.984, 5.757, 7.798], [1.253, 1.837, 9.556], [4.467, 1.471, 9.744], [6.426, 9.961, 9.339], [1.749, 10.413, 1.748], [7.761, 0.699, 1.492], [8.398, 3.698, 7.784]]}}, "run_times": ["melt and quench on the learned potential PET-MAD-S 1.6 (with VASP's single points, to correct its pressure), 6 runs (100 atoms): 2,026 to 6,577 s each on 16 vCPUs (AMD EPYC, Intel Xeon).", "r²SCAN+rVV10 relaxation in VASP, 6 runs (100 atoms): 625 to 9,132 s each on 16 vCPUs (AMD EPYC, Intel Xeon).", "r²SCAN response to a field in VASP, 4 runs (100 atoms): 1,771 to 3,886 s each on 16 vCPUs (AMD EPYC, Intel Xeon).", "r²SCAN+rVV10 force constants in VASP, 4 runs (100 atoms): 1,578 to 1,903 s each on 16 vCPUs (AMD EPYC, Intel Xeon).", "r²SCAN+rVV10 elastic constants in VASP, 6 runs (100 atoms): 2,779 to 3,528 s each on 16 vCPUs (AMD EPYC, Intel Xeon).", "HSE06 levels in VASP, 4 runs (100 atoms): 287 to 389 s each on 16 vCPUs (AMD EPYC).", "r²SCAN optical spectrum in VASP, 4 runs (100 atoms): 1,424 to 2,062 s each on 16 vCPUs (AMD EPYC, Intel Xeon)."]}